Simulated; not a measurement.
{"material": "amorphous In₇₅Zn₁₃Ge₁₂ oxide", "nominal_atomic_percent": {"Ge": 4.81, "In": 30.06, "O": 59.92, "Zn": 5.21}, "how_its_cells_were_made": "The learned potential PET-MAD-S 1.6 cooled 6 melts of about 100 atoms (starting temperature 3100 to 3400 K) at 67 to 210 K/ps, with its pressure corrected to DFT's, to 45% of their starting temperature, and then to 300 K in a few ps. VASP, in r²SCAN+rVV10 without spin, then relaxed each glass's atoms and volume at 0 K. Springs kept the hot anions from pairing. So fast a quench leaves more disorder than a real glass has, and the composition may really crystallise or unmix.", "cell": "Number 5 of 6. One cell's values scatter about the glass's.", "atoms_in_the_cell": {"Ge": 5, "In": 30, "O": 60, "Zn": 5}, "structure": {"method": "A learned potential's quench, last relaxed in r²SCAN+rVV10 by our DFT code.", "cubic_cell_side_angstrom": 10.948, "positions_angstrom": {"Ge": [[5.66, 10.86, 1.06], [9.86, 8.7, 9.86], [7.58, 2.12, 0.14], [8.25, 7.89, 3.73], [5.23, 9.09, 9.99]], "In": [[7.98, 1.06, 7.68], [2.17, 2.0, 4.61], [10.55, 2.8, 2.05], [8.14, 3.28, 5.15], [10.63, 6.92, 1.91], [2.65, 5.12, 2.92], [2.77, 7.6, 1.03], [8.06, 4.9, 2.4], [1.83, 7.87, 4.74], [5.58, 6.73, 5.07], [6.96, 10.0, 5.44], [3.24, 1.84, 8.99], [8.93, 10.31, 1.74], [1.18, 10.18, 2.44], [4.22, 9.57, 7.01], [2.03, 9.65, 10.06], [5.08, 4.58, 0.53], [6.19, 4.09, 8.17], [10.92, 2.5, 6.87], [9.6, 5.6, 7.71], [5.11, 1.65, 6.15], [0.41, 4.88, 10.69], [5.5, 2.59, 3.13], [4.22, 10.3, 3.73], [10.02, 10.83, 4.85], [1.31, 7.23, 8.0], [2.71, 2.12, 1.29], [10.86, 1.29, 10.07], [7.67, 6.64, 10.15], [3.47, 4.55, 6.2]], "O": [[8.55, 8.17, 8.77], [9.73, 4.27, 6.17], [6.66, 7.15, 3.35], [7.76, 7.87, 5.52], [8.29, 9.81, 3.83], [10.39, 0.59, 2.67], [6.1, 0.0, 7.15], [4.09, 2.95, 4.78], [3.21, 10.66, 8.57], [8.9, 8.25, 2.02], [6.99, 2.22, 9.47], [10.58, 7.12, 6.68], [3.73, 2.95, 10.59], [5.51, 5.34, 6.55], [2.51, 7.53, 9.75], [4.03, 3.74, 2.14], [5.05, 8.31, 8.45], [1.55, 5.86, 1.18], [6.75, 3.21, 1.25], [0.41, 5.3, 8.74], [0.24, 9.21, 4.13], [9.3, 2.12, 0.42], [9.92, 4.9, 1.26], [6.93, 5.81, 0.95], [5.11, 8.87, 5.23], [4.69, 1.18, 1.69], [9.14, 1.6, 5.7], [8.8, 10.23, 6.63], [3.87, 9.26, 0.2], [3.49, 0.26, 5.75], [3.53, 6.13, 4.59], [2.9, 6.09, 7.41], [5.37, 5.4, 9.6], [4.28, 6.35, 1.56], [0.86, 2.9, 0.24], [1.52, 3.18, 2.91], [1.29, 1.5, 8.37], [9.21, 6.36, 3.65], [1.54, 0.36, 0.3], [5.7, 10.77, 10.22], [2.85, 8.78, 3.08], [9.46, 3.66, 3.55], [2.19, 8.8, 6.62], [6.47, 8.21, 10.84], [7.97, 5.14, 8.76], [5.65, 9.58, 2.24], [7.33, 0.59, 1.15], [9.86, 7.14, 10.7], [6.91, 2.71, 6.75], [0.94, 6.24, 3.74], [1.55, 3.57, 5.9], [0.75, 0.83, 5.69], [0.34, 9.07, 8.88], [5.91, 0.77, 4.31], [9.61, 10.26, 10.66], [2.58, 0.65, 3.04], [0.89, 8.63, 1.06], [6.73, 4.12, 3.89], [4.3, 2.98, 7.63], [9.66, 1.92, 8.48]], "Zn": [[10.56, 5.14, 4.61], [9.13, 8.38, 6.88], [4.06, 6.53, 8.83], [1.75, 10.8, 7.01], [5.85, 7.52, 1.66]]}}, "density": {"method": "The volume that VASP's r²SCAN+rVV10 gave after the learned potential's quench.", "known_error": "It was 4% from the measured density (root mean square) in 45 oxide glasses and dense films.", "g_per_cm3": 6.45}, "thermal_conductivity": {"method": "Calculated by the harmonic theory of Allen and Feldman, in r²SCAN+rVV10 without spin, by our plane-wave PAW DFT code. That relaxed the cell's atoms again at its volume, to 0.003 eV/Å, and found its force constants by perturbation theory, at 500 eV and Γ. They were interpolated to 4×4×4 wavevectors, with the long-ranged forces of the Born charges. A mode's diffusivity sums its couplings to the others by the heat flux, and we gave that sum's delta function a Gaussian's standard deviation of 1 meV, which is four spacings of the lower half of the modes. The modes have Bose–Einstein statistics, and the structure is frozen at every temperature. Anharmonicity, the long free paths of sound waves, any electrons' heat and a film's interfaces are left out.", "known_error": "It usually reads low, and it failed its check on films. For about 55 bulk oxide glasses at room temperature, it gave a median 0.8 of the measured value, and 0.65 to 1.1 for eight in ten. About a quarter of those were measured as diffusivities, which we multiplied by our own heat capacities. For 19 oxide and nitride films the median was 0.8 too, but that range was 0.5 to 1.6, and it predicted the changes between one laboratory's films no better than assuming none. In–Zn and In–Ga–Zn oxides read 0.45 to 0.75, and no oxide of Hf or Zr could be checked. Other temperatures are nearly unchecked, and the cold values can be much lower still, as Si₃N₄'s was at 100 K.", "at_300_k_w_per_m_k": 0.751, "along_x_y_and_z_at_300_k_w_per_m_k": [0.778, 0.734, 0.739], "by_temperature_w_per_m_k": {"100 K": 0.429, "150 K": 0.561, "200 K": 0.65, "250 K": 0.71, "300 K": 0.751, "400 K": 0.799, "500 K": 0.825, "600 K": 0.84}}, "dielectric_response": {"method": "Perturbation theory in r²SCAN+rVV10 by our DFT code, on a shifted 2×2×2 mesh, with the ions' part from the harmonic modes at Γ. One soft mode can dominate that part in a cell.", "known_error": "These weren't themselves checked against measurements. In 356 oxide cells both constants were a median 2% above those of a method in VASP, whose static constant erred by about 25% against measured oxides. That one was 1.6 to 1.8 times too high for five of nine films with much La or Zr, and only 0.4 to 0.6 of the four highest measured constants, those of Nb₂O₅, SrTa₂O₆, LaLuO₃ and a bismuth borate.", "electronic_dielectric_constant": 4.28, "static_dielectric_constant": 14.7, "mean_born_charges_e": {"Ge": 3.36, "In": 3.25, "O": -2.08, "Zn": 2.16}}, "notes_on_the_results": {"remarks": ["2 of the 6 melts showed Bragg peaks at first, and ended amorphous only when cooled again, faster."]}, "run_times": ["r²SCAN+rVV10 relaxation, perturbation theory with a field and Allen–Feldman sums in our DFT code (100 atoms): 622 s on 16 vCPUs (AMD EPYC)."]}